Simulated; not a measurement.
{"formula": "Mn2Ni4Zn2C", "space_group": "I4/mmm", "property": "orbital make-up of the electronic states", "method": {"name": "r²SCAN, with Löwdin's projections of the states", "program": "our DFT code", "known_error": "In our tests on 61 crystals, our DFT code and VASP agreed within 0.05 eV on a centre and 1 point on a share nine times in ten, but another choice of orbitals often changes a share by 10 to 60% of itself, and typically moves a centre by 0.1 eV, or by 0.3 for an early metal's d and 0.7 for a metal's p."}, "notes": ["Our DFT code projects the states on free atoms' orbitals, made orthogonal by Löwdin's method, and our own script averages over energy, so counts and shares are approximate.", "A shell's centre is the mean energy of the middle 80% of its filled states, over all its element's atoms, and its marks are the means around their 10% and 90% points. Its count includes its share of the bonds, so a formally empty shell has one too.", "In our tests against measurement (in arXiv:1505.05245 and arXiv:2007.11150), r²SCAN put the d states of Zn and Cd 1.6 to 3.2 eV too high.", "Energies are from the Fermi level, and states are counted down to −12 eV, or −17 for Zn 3d and C 2p. A shell may have gaps between its marks, so its centre is a mean and needn't be a level. Weight in a distant band can pull a mark far out, and the centre too.", "Densities of states are of both spins, and are converged to about 5%, except beside narrow peaks and in dips. Those at the Fermi level are averaged over about 0.1 eV, so beside a steep edge they take in its tail.", "The rest of the states lies in shells that aren't named, such as most elements' outer s, or in no orbital, as between the atoms. Most metals' empty p shells aren't projected on, so their neighbours' counts and shares take in part of that weight.", "The remaining notes are on the crystal's structure and ground state.", "r²SCAN can give a metal moments that are too large, or that the real one lacks, and can choose the wrong order."], "structure": {"cell": {"a": 5.366, "c": 7.08}, "sites": [["Mn", "4e", 0, 0, 0.2769], ["Ni", "8h", 0.2501, 0.2501, 0], ["Zn", "4d", 0, 0.5, 0.25], ["C", "2a", 0, 0, 0]], "relaxed_in": "r²SCAN", "starting_structure": "a calculated one from the Alexandria database"}, "values": {"filled_shells": {"Mn 3d": {"electrons_per_atom": 5.7, "centre_eV": -2.82, "lower_mark_eV": -5.0, "upper_mark_eV": -1.1}, "Ni 3d": {"electrons_per_atom": 8.8, "centre_eV": -2.29, "lower_mark_eV": -4.3, "upper_mark_eV": -1.1}, "Zn 3d": {"electrons_per_atom": 10.0, "centre_eV": -7.37, "lower_mark_eV": -7.6, "upper_mark_eV": -6.9}, "C 2p": {"electrons_per_atom": 3.6, "centre_eV": -5.26, "lower_mark_eV": -7.6, "upper_mark_eV": -1.3}}, "states_at_the_fermi_level_per_eV_per_atom": 0.2, "mean_states_per_eV_per_atom_in_ranges_from_the_fermi_level": {"−1.5 to 0 eV": 0.91, "−0.3 to 0 eV": 0.26, "0 to 0.3 eV": 0.24, "0 to 1.5 eV": 0.47}, "shares_at_the_fermi_level_percent": {"Ni 3d": 51, "Mn 3d": 17, "C 2p": 6, "the rest": 26}, "states_at_the_fermi_level_per_eV_per_atom_of_its_element": {"Mn 3d": 0.15, "Ni 3d": 0.22, "Zn 3d": 0.004, "C 2p": 0.11}}, "ground_state": {"method": "r²SCAN", "program": "our DFT code", "energy_above_hull_meV_per_atom": 83, "magnetic_order": "antiferromagnetic"}, "notes_on_the_results": {"notes": ["Within 1.5 eV of the Fermi level the density of states, per eV and atom and averaged over about 0.1 eV, is highest (2.51) at the lower end of that range. Within 1.5 eV of the Fermi level it is lowest (0.19) at +0.05 eV."]}, "run_times": {"this_property": ["Our DFT code, r²SCAN single point with density of states (18 atoms, 245 k-points, 1,440-point k-mesh for the density of states, spin-polarised): 83 s on 16 vCPUs (Intel Xeon)."]}}